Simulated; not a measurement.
{"formula": "Ti5InSb2", "space_group": "I4/mcm", "property": "plasma frequency and Fermi velocity", "method": {"name": "r²SCAN", "program": "The DFT code and BoltzTraP2 26.3.1", "known_error": "In our tests on 28 metals, its plasma frequencies missed the measured ones by 13% in the median and were mostly too high, most of all in the magnets Fe and FeSn, at 1.7 and 2.6 times the measured."}, "notes": ["BoltzTraP2 interpolated the bands from 3272 irreducible k-points. The sums over the Fermi surface are at 300 K, without spin–orbit coupling. The plasma frequency is Drude's, unscreened. All electrons are taken to have one mean free path λ, which isn't calculated. Correlations that make electrons heavier are left out."], "values": {"plasma_frequency_eV": 2.02, "rms_fermi_velocity_1e5_m_per_s": 2.15, "resistivity_times_mean_free_path_1e-16_ohm_m2": 28.8, "lowest_plasma_frequency_eV": 1.22, "highest_plasma_frequency_eV": 3.05, "resistivity_times_mean_free_path_along_best_axis_1e-16_ohm_m2": 13.9, "resistivity_times_mean_free_path_along_worst_axis_1e-16_ohm_m2": 61.5}, "structure": {"cell": {"a": 10.531, "c": 5.373}, "sites": [["Ti", "4b", 0, 0.5, 0.25], ["Ti", "16k", 0.078, 0.2298, 0], ["In", "4a", 0, 0, 0.25], ["Sb", "8h", 0.1635, 0.6635, 0]], "relaxed_in": "r²SCAN", "starting_structure": "a calculated one from the Open Quantum Materials Database"}, "ground_state": {"method": "r²SCAN", "program": "dft", "energy_above_hull_meV_per_atom": 0, "magnetic_order": "none"}, "notes_on_the_results": {"notes": ["The plasma frequency is 1.22 eV in the ab plane and 3.05 along c, with a root mean square of 2.02. On their own k-mesh, these sums have 0.63 states per eV and atom at the Fermi level.", "The resistivity times λ is 61.5 × 10⁻¹⁶ Ω m² in the ab plane and 13.9 along c, with a harmonic mean of 28.8."]}, "run_times": {"this_property": ["r²SCAN single point with band energies, 13 runs (16 atoms, 160 k-points): from 11 s (bands at 42 k-points) to 76 s (bands at 1,091 k-points) on 16 vCPUs (AMD EPYC), summing to 8.2 min.", "BoltzTraP2, band interpolation and Boltzmann transport, 5 runs (16 atoms, 10 bands): from 3 s (42 irreducible k-points) to 12 s (1,188 irreducible k-points) on 4 vCPUs (Intel Xeon), summing to 25 s.", "BoltzTraP2, band interpolation and Boltzmann transport (16 atoms, 10 bands, 3,272 irreducible k-points): 79 s on 32 vCPUs (AMD EPYC).", "Together these used 2.9 vCPU-hours."]}}